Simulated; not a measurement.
{"material": "Pt(111) on ZrO₂(001) (baddeleyite structure)", "family": "metal films on oxides and halides", "design": {"metal": "Pt(111)", "substrate": "ZrO2(001)"}, "interface": "Pt(111) on ZrO₂(001) (baddeleyite structure)", "metal_structure": "fcc", "model": "A clean film on a clean face, at 0 K. It is strained to a common cell with at least six of its atoms to a layer, and never to a smaller one or a multiple of that, even where the two lattices match, so it usually meets the face at many different sites. The work of adhesion is the work to part them, or twice the metal's surface energy if that is less. The contact angle follows from it by the Young–Dupré equation.", "method": "r²SCAN+rVV10 with PAW at 450 eV, in the DFT code. The learned potential PET-MAD searched for the face's reconstruction and the film's placing, and DFT relaxed the lowest that it found, with the ceramic's lower half held and the film's outer layers rigid. There is no dipole correction. Each material's crystal and surface energy, and an insulator's band edges, were calculated once beforehand, and aren't among this design's timed runs.", "check_against_measurements": {"summary": "The work of adhesion was compared with published wetting, mostly read at second hand (Harding 1970, Ogino 1973, Li 1992, Gladkikh 2015, and others). Nearly all is of liquid drops, whose works were divided by 0.78, the median ratio of the liquids' measured tensions to the calculated surface energies. On 46 pairs, changes were 0.73 J/m² off, against 0.84 for predicting none, but changes of substrate alone were no better than predicting none, and Fe, Co and Ni on silica came out about 1 J/m² too low. So the least change is supported only for a change of metal. A single contact angle, fitted to all pairs, does better, at 0.60. Pairs that reacted in the laboratory were left out, though some are allowed here, such as Ti on MgO. The angle was not scored, and the height and the barrier are unchecked. Three pairs that were found later, on Y₂O₃ and BaTiO₃, were missed by 0.4 to 0.6 J/m², and leave those figures nearly as they are. Only 16 of the listed crystals were compared, so the rest are unchecked, as are films of Sb, Bi and compounds.", "properties": {"work of adhesion": {"bar": "missed, with an error in a change of 0.73 J/m² where at most 0.45 was allowed, and 73% of signs right where 80% were needed", "least_change_taken_as_resolved": "0.8 J/m²"}}, "failed": {"a work of adhesion's change between two substrates": "an error in a change of 0.68 J/m², against a bar of 0.45 and 0.60 for predicting no change"}}, "known_limit": "The work to part is the strained film's, while the metal's surface energy is the unstrained one. The contact angle, the cap on the work of adhesion and any interface energy therefore mix the two, and may be biased where the strain changes the film's area by over 5%, as it does in this cell. The size of that bias wasn't calculated.", "work_of_adhesion_J_per_m2": 1.41, "work_to_part_J_per_m2": 1.41, "work_to_part_before_sides_relax_J_per_m2": 1.9, "work_to_part_by_PET_MAD_J_per_m2": 0.97, "contact_angle_degrees": 109, "metal_surface_energy_J_per_m2": 2.1, "ceramic_surface_energy_mean_of_both_faces_J_per_m2": 1.85, "first_layer_above_highest_ceramic_atom_angstrom": 1.71, "first_layer_to_nearest_ceramic_atom": {"Pt–O": {"least_angstrom": 2.01, "mean_angstrom": 2.53}, "Pt–Zr": {"least_angstrom": 2.68, "mean_angstrom": 3.15}}, "area_angstrom2": 107.4, "film_principal_strains": [0.0584, 0.0136], "angle_as_laid_between_film_shortest_in_plane_bond_and_face_shortest_repeat_degrees": 14.3, "k_mesh": [3, 3, 1], "electron_barrier_with_HSE06_edges_eV": 1.91, "ceramic_HSE06_gap_on_its_mesh_eV": 5.23, "barrier_range_over_the_middle_atoms_eV": 0.45, "barrier_definition": "The bulk's HSE06 conduction edge, lined up on the electrostatic potential at the slab's middle atoms, less the slab's r²SCAN+rVV10 Fermi level. The range is the span of those atoms' line-ups. That span is between single sites of a thin, relaxed slab, and isn't the mean's error. In 101 test designs the innermost atoms alone moved the mean by at most about 0.25 eV.", "bulk_HSE06_and_r2SCAN_edges_seconds_on_16_CPUs": 103, "structure_relaxed_by_PET_MAD": {"cell_angstrom": [[10.261, 0.0, 0.0], [0.0, 10.465, 0.0], [0.0, 0.0, 29.486]], "elements": ["O", "O", "O", "O", "O", "O", "O", "O", "Zr", "Zr", "Zr", "Zr", "Zr", "Zr", "Zr", "Zr", "O", "O", "O", "O", "O", "O", "O", "O", "O", "O", "O", "O", "O", "O", "O", "O", "Zr", "Zr", "Zr", "Zr", "Zr", "Zr", "Zr", "Zr", "O", "O", "O", "O", "O", "O", "O", "O", "O", "O", "O", "O", "O", "O", "O", "O", "Zr", "Zr", "Zr", "Zr", "Zr", "Zr", "Zr", "Zr", "O", "O", "O", "O", "O", "O", "O", "O", "O", "O", "O", "O", "O", "O", "O", "O", "Zr", "Zr", "Zr", "Zr", "Zr", "Zr", "Zr", "Zr", "O", "O", "O", "O", "O", "O", "O", "O", "Pt", "Pt", "Pt", "Pt", "Pt", "Pt", "Pt", "Pt", "Pt", "Pt", "Pt", "Pt", "Pt", "Pt", "Pt", "Pt", "Pt", "Pt", "Pt", "Pt", "Pt", "Pt", "Pt", "Pt", "Pt", "Pt", "Pt", "Pt", "Pt", "Pt", "Pt", "Pt", "Pt", "Pt", "Pt", "Pt", "Pt", "Pt", "Pt", "Pt", "Pt", "Pt", "Pt", "Pt", "Pt", "Pt", "Pt", "Pt", "Pt", "Pt", "Pt", "Pt", "Pt", "Pt", "Pt", "Pt", "Pt", "Pt", "Pt", "Pt"], "positions_angstrom": [[1.502, 1.522, 5.5], [1.502, 6.755, 5.5], [6.633, 1.522, 5.5], [6.633, 6.755, 5.5], [3.831, 4.196, 5.853], [3.831, 9.428, 5.853], [8.961, 4.196, 5.853], [8.961, 9.428, 5.853], [0.28, 0.241, 6.418], [0.28, 5.473, 6.418], [5.411, 0.241, 6.418], [5.411, 5.473, 6.418], [2.656, 2.786, 6.655], [2.656, 8.018, 6.655], [7.787, 2.786, 6.655], [7.787, 8.018, 6.655], [4.166, 1.551, 7.164], [4.166, 6.784, 7.164], [9.296, 1.551, 7.164], [9.296, 6.784, 7.164], [1.073, 3.913, 7.59], [1.073, 9.145, 7.59], [6.204, 3.913, 7.59], [6.204, 9.145, 7.59], [1.43, 1.223, 8.071], [1.43, 6.456, 8.071], [6.561, 1.223, 8.071], [6.561, 6.456, 8.071], [3.413, 3.55, 8.598], [3.413, 8.782, 8.598], [8.543, 3.55, 8.598], [8.543, 8.782, 8.598], [5.085, 2.394, 9.004], [5.085, 7.626, 9.004], [10.216, 2.394, 9.004], [10.216, 7.626, 9.004], [2.214, 4.996, 9.369], [2.214, 10.229, 9.369], [7.345, 4.996, 9.369], [7.345, 10.229, 9.369], [3.872, 0.945, 9.763], [3.872, 6.177, 9.763], [9.002, 0.945, 9.763], [9.002, 6.177, 9.763], [0.624, 3.881, 10.402], [0.624, 9.114, 10.402], [5.754, 3.881, 10.402], [5.754, 9.114, 10.402], [1.063, 1.322, 10.758], [1.082, 6.563, 10.739], [6.231, 1.34, 10.708], [6.215, 6.564, 10.734], [2.996, 4.266, 11.269], [3.004, 9.497, 11.268], [8.134, 4.281, 11.254], [8.118, 9.511, 11.248], [4.656, 0.234, 11.649], [4.655, 5.44, 11.667], [9.76, 0.21, 11.674], [9.763, 5.482, 11.675], [1.744, 2.855, 12.044], [1.785, 8.079, 12.043], [6.922, 2.85, 12.048], [6.881, 8.085, 12.048], [3.4, 1.63, 12.452], [3.43, 6.843, 12.508], [8.603, 1.647, 12.552], [8.589, 6.953, 12.485], [0.298, 4.038, 12.966], [0.312, 9.245, 12.97], [5.409, 3.976, 12.976], [5.332, 9.2, 12.998], [0.724, 1.391, 13.629], [0.685, 6.618, 13.485], [5.796, 1.31, 13.347], [5.831, 6.542, 13.468], [2.624, 3.596, 13.918], [2.611, 8.795, 13.973], [7.834, 3.729, 13.87], [7.775, 8.988, 13.839], [4.218, 2.424, 14.278], [4.208, 7.614, 14.388], [9.294, 2.439, 14.457], [9.373, 7.818, 14.342], [1.472, 5.081, 14.609], [1.557, 10.32, 14.736], [6.628, 5.071, 14.707], [6.474, 10.252, 14.625], [3.546, 0.718, 15.136], [3.268, 5.994, 15.182], [7.878, 1.177, 15.227], [8.261, 6.325, 15.152], [5.38, 3.618, 15.43], [5.48, 8.734, 15.533], [-0.035, 4.047, 15.408], [-0.229, 9.497, 15.358], [11.935, 10.245, 17.43], [9.348, 9.357, 17.291], [16.82, 8.661, 17.331], [13.89, 8.196, 17.432], [12.57, 13.1, 17.361], [9.939, 12.226, 17.362], [7.235, 11.507, 17.218], [14.509, 11.093, 17.208], [13.287, 15.952, 17.245], [10.529, 14.987, 17.352], [7.805, 14.307, 17.414], [15.319, 13.793, 17.399], [11.233, 7.334, 17.247], [8.528, 17.015, 17.223], [16.064, 16.468, 17.337], [13.554, 9.796, 19.59], [10.804, 8.998, 19.596], [8.066, 8.349, 19.444], [15.583, 7.674, 19.577], [14.236, 12.591, 19.535], [11.487, 11.866, 19.599], [8.727, 11.064, 19.542], [16.237, 10.489, 19.377], [14.873, 15.369, 19.572], [12.166, 14.718, 19.51], [9.416, 13.873, 19.599], [16.942, 13.174, 19.563], [12.812, 17.447, 19.568], [10.065, 16.682, 19.492], [7.366, 16.019, 19.569], [15.117, 9.268, 21.72], [12.38, 8.57, 21.72], [9.644, 7.872, 21.72], [6.908, 7.175, 21.72], [15.801, 12.058, 21.72], [13.064, 11.361, 21.72], [10.328, 10.663, 21.72], [7.592, 9.966, 21.72], [16.485, 14.849, 21.72], [13.748, 14.151, 21.72], [11.012, 13.454, 21.72], [8.276, 12.756, 21.72], [14.433, 16.942, 21.72], [11.696, 16.244, 21.72], [8.96, 15.547, 21.72], [11.924, 10.198, 23.986], [9.188, 9.5, 23.986], [16.713, 8.803, 23.986], [13.976, 8.105, 23.986], [12.608, 12.989, 23.986], [9.872, 12.291, 23.986], [7.136, 11.593, 23.986], [14.661, 10.896, 23.986], [13.292, 15.779, 23.986], [10.556, 15.082, 23.986], [7.82, 14.384, 23.986], [15.345, 13.686, 23.986], [11.24, 7.407, 23.986], [8.504, 17.174, 23.986], [16.029, 16.477, 23.986]]}, "structure_relaxed_by_DFT": {"cell_angstrom": [[10.261, 0.0, 0.0], [0.0, 10.465, 0.0], [0.0, 0.0, 29.486]], "elements": ["O", "O", "O", "O", "O", "O", "O", "O", "Zr", "Zr", "Zr", "Zr", "Zr", "Zr", "Zr", "Zr", "O", "O", "O", "O", "O", "O", "O", "O", "O", "O", "O", "O", "O", "O", "O", "O", "Zr", "Zr", "Zr", "Zr", "Zr", "Zr", "Zr", "Zr", "O", "O", "O", "O", "O", "O", "O", "O", "O", "O", "O", "O", "O", "O", "O", "O", "Zr", "Zr", "Zr", "Zr", "Zr", "Zr", "Zr", "Zr", "O", "O", "O", "O", "O", "O", "O", "O", "O", "O", "O", "O", "O", "O", "O", "O", "Zr", "Zr", "Zr", "Zr", "Zr", "Zr", "Zr", "Zr", "O", "O", "O", "O", "O", "O", "O", "O", "Pt", "Pt", "Pt", "Pt", "Pt", "Pt", "Pt", "Pt", "Pt", "Pt", "Pt", "Pt", "Pt", "Pt", "Pt", "Pt", "Pt", "Pt", "Pt", "Pt", "Pt", "Pt", "Pt", "Pt", "Pt", "Pt", "Pt", "Pt", "Pt", "Pt", "Pt", "Pt", "Pt", "Pt", "Pt", "Pt", "Pt", "Pt", "Pt", "Pt", "Pt", "Pt", "Pt", "Pt", "Pt", "Pt", "Pt", "Pt", "Pt", "Pt", "Pt", "Pt", "Pt", "Pt", "Pt", "Pt", "Pt", "Pt", "Pt", "Pt"], "positions_angstrom": [[1.502, 1.522, 5.5], [1.502, 6.755, 5.5], [6.633, 1.522, 5.5], [6.633, 6.755, 5.5], [3.831, 4.196, 5.853], [3.831, 9.428, 5.853], [8.961, 4.196, 5.853], [8.961, 9.428, 5.853], [0.28, 0.241, 6.418], [0.28, 5.473, 6.418], [5.411, 0.241, 6.418], [5.411, 5.473, 6.418], [2.656, 2.786, 6.655], [2.656, 8.018, 6.655], [7.787, 2.786, 6.655], [7.787, 8.018, 6.655], [4.166, 1.551, 7.164], [4.166, 6.784, 7.164], [9.296, 1.551, 7.164], [9.296, 6.784, 7.164], [1.073, 3.913, 7.59], [1.073, 9.145, 7.59], [6.204, 3.913, 7.59], [6.204, 9.145, 7.59], [1.43, 1.223, 8.071], [1.43, 6.456, 8.071], [6.561, 1.223, 8.071], [6.561, 6.456, 8.071], [3.413, 3.55, 8.598], [3.413, 8.782, 8.598], [8.543, 3.55, 8.598], [8.543, 8.782, 8.598], [5.085, 2.394, 9.004], [5.085, 7.626, 9.004], [10.216, 2.394, 9.004], [10.216, 7.626, 9.004], [2.214, 4.996, 9.369], [2.214, 10.229, 9.369], [7.345, 4.996, 9.369], [7.345, 10.229, 9.369], [3.872, 0.945, 9.763], [3.872, 6.177, 9.763], [9.002, 0.945, 9.763], [9.002, 6.177, 9.763], [0.624, 3.881, 10.402], [0.624, 9.114, 10.402], [5.754, 3.881, 10.402], [5.754, 9.114, 10.402], [1.06, 1.324, 10.732], [1.079, 6.565, 10.714], [6.229, 1.343, 10.684], [6.211, 6.57, 10.716], [2.994, 4.274, 11.262], [3.001, 9.508, 11.262], [8.133, 4.283, 11.242], [8.114, 9.515, 11.246], [4.655, 0.241, 11.647], [4.651, 5.45, 11.667], [9.754, 0.22, 11.677], [9.752, 5.492, 11.672], [1.734, 2.855, 12.034], [1.785, 8.077, 12.034], [6.921, 2.849, 12.051], [6.872, 8.088, 12.057], [3.398, 1.65, 12.41], [3.422, 6.852, 12.48], [8.584, 1.647, 12.528], [8.573, 6.959, 12.461], [0.291, 4.06, 12.937], [0.305, 9.252, 12.945], [5.402, 3.994, 12.962], [5.311, 9.208, 12.994], [0.709, 1.399, 13.568], [0.673, 6.634, 13.442], [5.794, 1.325, 13.313], [5.825, 6.564, 13.449], [2.587, 3.572, 13.913], [2.588, 8.771, 13.967], [7.826, 3.718, 13.861], [7.738, 8.977, 13.853], [4.205, 2.44, 14.255], [4.192, 7.612, 14.399], [9.294, 2.437, 14.464], [9.374, 7.838, 14.329], [1.454, 5.097, 14.564], [1.567, 10.332, 14.689], [6.62, 5.072, 14.688], [6.43, 10.257, 14.616], [3.569, 0.702, 15.054], [3.28, 5.938, 15.09], [7.839, 1.17, 15.176], [8.254, 6.335, 15.104], [5.387, 3.593, 15.397], [5.394, 8.787, 15.561], [-0.051, 4.063, 15.358], [-0.246, 9.539, 15.299], [11.974, 10.25, 17.362], [9.386, 9.383, 17.234], [16.927, 8.685, 17.265], [13.863, 8.177, 17.349], [12.613, 13.125, 17.345], [9.974, 12.241, 17.286], [7.272, 11.544, 17.195], [14.547, 11.111, 17.167], [13.336, 15.943, 17.174], [10.558, 14.977, 17.294], [7.808, 14.353, 17.394], [15.33, 13.789, 17.366], [11.218, 7.288, 17.146], [8.556, 17.017, 17.155], [16.095, 16.489, 17.284], [13.588, 9.802, 19.493], [10.831, 8.988, 19.5], [8.104, 8.342, 19.386], [15.58, 7.694, 19.458], [14.251, 12.572, 19.483], [11.512, 11.845, 19.508], [8.762, 11.058, 19.462], [16.262, 10.458, 19.335], [14.87, 15.386, 19.493], [12.168, 14.732, 19.456], [9.453, 13.866, 19.512], [16.956, 13.144, 19.488], [12.813, 17.448, 19.476], [10.076, 16.688, 19.424], [7.388, 16.052, 19.493], [15.129, 9.252, 21.608], [12.392, 8.555, 21.608], [9.656, 7.857, 21.608], [6.92, 7.159, 21.608], [15.813, 12.043, 21.608], [13.076, 11.345, 21.608], [10.34, 10.648, 21.608], [7.604, 9.95, 21.608], [16.497, 14.834, 21.608], [13.761, 14.136, 21.608], [11.024, 13.438, 21.608], [8.288, 12.741, 21.608], [14.445, 16.926, 21.608], [11.708, 16.229, 21.608], [8.972, 15.531, 21.608], [11.936, 10.182, 23.875], [9.2, 9.485, 23.875], [16.725, 8.787, 23.875], [13.989, 8.089, 23.875], [12.62, 12.973, 23.875], [9.884, 12.275, 23.875], [7.148, 11.578, 23.875], [14.673, 10.88, 23.875], [13.304, 15.764, 23.875], [10.568, 15.066, 23.875], [7.832, 14.368, 23.875], [15.357, 13.671, 23.875], [11.252, 7.392, 23.875], [8.516, 17.159, 23.875], [16.041, 16.461, 23.875]]}, "run_times": ["search of a film's placings with PET-MAD (156 atoms): 93 s on 16 vCPUs (Intel Xeon).", "r²SCAN+rVV10 relaxation of a slab, 5 runs (60 to 156 atoms): 95 to 680 s each on 16 vCPUs (AMD EPYC, Intel Xeon).", "r²SCAN+rVV10 levels of a slab (156 atoms): 155 s on 16 vCPUs (AMD EPYC)."]}